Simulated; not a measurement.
{"formula": "CsSbF6", "space_group": "R-3", "property": "lattice thermal conductivity", "of": {"temperature_K": 300}, "method": {"name": "the phonons' Boltzmann equation with three-phonon, four-phonon and isotope scattering, and wave-like tunnelling between branches, on forces from r²SCAN", "program": "The DFT code, phono3py 4.13 and FourPhonon 1.3, with our own scripts for the force constants", "known_error": "In our tests near 300 K, some in PBEsol, crystals that were too anharmonic for this method or had imaginary modes came out at 0.3 to 4 times the measured value."}, "notes": ["Wavevectors q are in the reciprocal axes of the conventional cell.", "The values leave out spin–orbit coupling.", "The remaining notes are on the crystal's structure and ground state.", "The gap of a halide in r²SCAN is typically 25 to 35% too narrow, by our tests."], "caution": "Some of these results are doubtful; see the notes after them.", "values": {"conductivity_W_per_m_K": null}, "structure": {"cell": {"a": 7.867, "c": 8.088}, "sites": [["Cs", "3a", 0, 0, 0], ["Sb", "3b", 0, 0, 0.5], ["F", "18f", 0.051, 0.2156, 0.6376]], "relaxed_in": "r²SCAN", "starting_structure": "a measured one from the Crystallography Open Database"}, "ground_state": {"method": "r²SCAN", "program": "dft", "energy_above_hull_meV_per_atom": 0, "magnetic_order": "none"}, "notes_on_the_results": {"notes": ["The conductivity isn't settled, since at 300 K the calculated widths of its phonons are on average 18.8% of their frequencies, counting none as over 100%, and we trust this perturbation theory only up to 8%. Without four-phonon scattering, whose calculated rates are unsure once they are so high, the mean width would be 2.2%. The fitted force constants give no imaginary phonon.", "The solution itself came to 0.57 W/(m K), as a mean over directions. That and the figures below may be far off, and count as no values. In our tests, crystals that were too anharmonic mostly came out at 0.4 to 0.9 times their measured conductivities, but CuI at 4 times. The force constants were fitted to the forces in 170 randomly displaced supercells, with Born charges found by perturbation theory with r²SCAN.", "By direction, the solution came to 0.50 W/(m K) in the plane of a and b, and 0.69 along c.", "The heat capacity is 1.91 MJ/(m³ K). In displacements as large as classical thermal motion's, the cubic forces are 18% of the harmonic ones. The strongest bonds set that figure, which says little of a loosely held atom. Over all the modes, most of which carry little heat, the phonons' widths are on average 18.8% of their frequencies, and would be 2.2% without four-phonon scattering. Four-phonon collisions make 48% of the scattering of those that carry the heat.", "Half of the heat is carried by phonons below 29 cm⁻¹, and nine tenths below 272, in a spectrum that reaches 673 and whose widest gap runs from 309 to 556. Half is carried by free paths of over 2.9 nm, in modes that hold 2.4% of the heat capacity. Half is carried by phonons that are faster than 1.6 km/s, and half by those that live longer than 1.7 ps. These medians follow whichever modes still carry the heat, so more scattering can raise them.", "By frequency, in steps of 50 cm⁻¹ from zero, the shares of the heat are 81, 6, 0, 0, 0 and 11%, with 2% above 300. By branch, counted from the lowest at each wavevector, the first 6 carry 39, 21, 21, 3, 1 and 1%, and the other 18 together 14%.", "These are the 8 modes with the largest shares of the heat on this mesh of 1,701 wavevectors, each with its number of equivalent wavevectors, its frequency, speed and lifetime, and their joint share: branch 3 at q = (1/9, 0, 0), ×6, 15 cm⁻¹, 2.6 km/s, 7.6 ps, 2.8%; branch 2 at q = (1/9, 0, 0), ×6, 9 cm⁻¹, 1.6 km/s, 15 ps, 2.1%; branch 1 at q = (0, 1/9, 1/7), ×6, 10 cm⁻¹, 1.6 km/s, 12 ps, 1.4%; branch 3 at q = (1/9, 0, 1/7), ×6, 17 cm⁻¹, 2.2 km/s, 5.6 ps, 1.4%; branch 1 at q = (1/9, 0, 0), ×6, 4 cm⁻¹, 0.73 km/s, 46 ps, 1.3%; branch 3 at q = (0, 1/9, 1/7), ×6, 18 cm⁻¹, 2.2 km/s, 4.4 ps, 1.1%; branch 1 at q = (1/9, 0, 1/7), ×6, 10 cm⁻¹, 1.6 km/s, 8.1 ps, 1.0%; branch 3 at q = (1/9, 1/9, 0), ×6, 25 cm⁻¹, 2.5 km/s, 3.4 ps, 0.9%. The modes nearest Γ also stand for the longer waves that the mesh misses, so their shares, and those of the lowest frequencies, depend on the mesh. The four-phonon rates are sampled at random, so the lifetime and share of a mode that is scattered mostly that way can be far off.", "It would be 155% higher without four-phonon scattering, the same with one isotope of each element, and 1% higher by relaxation times. The rise without four-phonon scattering is more than those collisions' share suggests, partly since it rests on modes with little other scattering, which are sampled coarsely. Tunnelling between modes gives 44% of it, or 0.25 W/(m K), which is left out of the shares of the heat above. Our own correction for the longest sound waves, which phono3py's mesh samples poorly, gives 4% of the conductivity. In grains of 100 nm, whose walls scatter every phonon, it is 0.55 W/(m K), or 96% as much. That includes 0.25 W/(m K) of tunnelling, which was calculated again with the walls' scattering added to the modes' widths. Of the heat in those grains, tunnelling aside, half is carried below 31 cm⁻¹ and nine tenths below 273, and the lowest three branches carry 81%. With tunnelling, the conductivity within such a grain is 0.49 W/(m K) along a, 0.49 along b and 0.67 along c. Tunnelling isn't calculated again for the mean values without four-phonon scattering and with one isotope of each element, but is held at 0.25 W/(m K).", "By the fitted force constants, the lowest optical mode at Γ is 68 cm⁻¹, moving the atoms mostly perpendicular to c, with 64% of its kinetic energy on Cs, 19% on F and 17% on Sb; and the lowest mode of the waves that double the cell, at q = (0, 1/2, 1), is 21 cm⁻¹, moving the atoms mostly along c, with 37% of its kinetic energy on Cs, 33% on Sb and 30% on F. Under 40 cm⁻¹ the fit can be off by tens of cm⁻¹, and can hide a weak instability. A mode can be low because its atoms are heavy, so these shares needn't show which atom is held most loosely.", "At 300 K its phonons are strongly damped. Heat then also shifts their frequencies, which is left out, and can change the value by a third or more.", "A separate calculation of its harmonic spectrum, by frozen waves, found no imaginary mode at its own wavevectors."]}, "run_times": {"this_property": ["Drawing of randomly displaced supercells: 1 s on 4 vCPUs (AMD EPYC).", "r²SCAN single point, 172 runs: from 7 s (24 atoms, 6 k-points) to 30 s (40 atoms, 9 k-points) on 4 vCPUs (AMD EPYC), summing to 47 min.", "r²SCAN single point, 2 runs (40 atoms, 12 k-points): 9 s each on 16 vCPUs (AMD EPYC).", "r²SCAN DFPT permittivity and Born charges with their ground state (8 atoms, 81 k-points, further k-points of its own for the field's response): 5 s on 16 vCPUs (AMD EPYC).", "phono3py and FourPhonon, phonon Boltzmann transport with three-phonon scattering and randomly sampled four-phonon processes, after a fit of force constants to given forces (8 atoms, 1,701 three-phonon q-points): 5.1 min on 16 vCPUs (Intel Xeon).", "Together these used 4.6 vCPU-hours."]}}